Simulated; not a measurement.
{"formula": "VNi6Ir", "space_group": "Amm2", "property": "orbital make-up of the electronic states", "method": {"name": "r²SCAN, with Löwdin's projections of the states", "program": "our DFT code", "known_error": "In our tests on 61 crystals, our DFT code and VASP agreed within 0.05 eV on a centre and 1 point on a share nine times in ten, but another choice of orbitals often changes a share by 10 to 60% of itself, and typically moves a centre by 0.1 eV, or by 0.3 for an early metal's d and 0.7 for a metal's p."}, "notes": ["Our DFT code projects the states on free atoms' orbitals, made orthogonal by Löwdin's method, and our own script averages over energy, so counts and shares are approximate.", "A shell's centre is the mean energy of the middle 80% of its filled states, over all its element's atoms, and its marks are the means around their 10% and 90% points. Its count includes its share of the bonds, so a formally empty shell has one too.", "Energies are from the Fermi level, and states are counted down to −12 eV, or −17 for V 3d. A shell may have gaps between its marks, so its centre is a mean and needn't be a level. Weight in a distant band can pull a mark far out, and the centre too.", "Densities of states are of both spins, and are converged to about 5%, except beside narrow peaks and in dips. Those at the Fermi level are averaged over about 0.1 eV, so beside a steep edge they take in its tail.", "The rest of the states lies in shells that aren't named, such as most elements' outer s, or in no orbital, as between the atoms. Most metals' empty p shells aren't projected on, so their neighbours' counts and shares take in part of that weight.", "These states are calculated without spin–orbit coupling, which would split Ir 5d.", "The remaining notes are on the crystal's structure and ground state.", "r²SCAN can give a metal moments that are too large, or that the real one lacks, and can choose the wrong order."], "structure": {"cell": {"a": 3.509, "b": 7.246, "c": 7.106}, "sites": [["V", "2a", 0, 0, 0], ["Ni", "2a", 0, 0, 0.493], ["Ni", "2b", 0.5, 0, 0.25], ["Ni", "4d", 0, 0.2426, 0.2475], ["Ni", "4e", 0.5, 0.2461, 0.5022], ["Ir", "2b", 0.5, 0, 0.7562]], "relaxed_in": "r²SCAN", "starting_structure": "a calculated one from the Alexandria database"}, "values": {"filled_shells": {"V 3d": {"electrons_per_atom": 3.9, "centre_eV": -2.71, "lower_mark_eV": -5.2, "upper_mark_eV": -0.5}, "Ni 3d": {"electrons_per_atom": 8.8, "centre_eV": -2.25, "lower_mark_eV": -4.3, "upper_mark_eV": -0.7}, "Ir 5d": {"electrons_per_atom": 8.0, "centre_eV": -3.79, "lower_mark_eV": -5.7, "upper_mark_eV": -0.9}}, "states_at_the_fermi_level_per_eV_per_atom": 0.94, "mean_states_per_eV_per_atom_in_ranges_from_the_fermi_level": {"−1.5 to 0 eV": 1.62, "−0.3 to 0 eV": 1.05, "0 to 0.3 eV": 0.9, "0 to 1.5 eV": 0.92}, "shares_at_the_fermi_level_percent": {"Ni 3d": 77, "V 3d": 10, "Ir 5d": 6, "the rest": 7}, "states_at_the_fermi_level_per_eV_per_atom_of_its_element": {"V 3d": 0.73, "Ni 3d": 0.97, "Ir 5d": 0.45}}, "ground_state": {"method": "r²SCAN", "program": "our DFT code", "energy_above_hull_meV_per_atom": 37, "magnetic_order": "ferrimagnetic"}, "notes_on_the_results": {"notes": ["Within 1.5 eV of the Fermi level the density of states, per eV and atom and averaged over about 0.1 eV, is highest (2.23) at −1.15 eV. Within 1.5 eV of the Fermi level it is lowest (0.63) at the upper end of that range."]}, "run_times": {"this_property": ["Our DFT code, r²SCAN single point with density of states (8 atoms, 490 k-points, 3,211-point k-mesh for the density of states, spin-polarised): 95 s on 16 vCPUs (AMD EPYC)."]}}